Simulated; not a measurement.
{"formula": "Cs2GeF4", "space_group": "P2_1/m", "property": "electric field gradients and quadrupole couplings", "method": {"name": "r²SCAN", "program": "dft", "known_error": "In our tests on 74 crystals, 83 quadrupole couplings of various elements lay typically 10% from the measured ones, and within 25% four times in five, though small ones can be far off."}, "notes": ["The gradients are for atoms at rest. Vzz is the tensor's principal value of largest size. A coupling is the size of eQVzz/h, for the isotope's tabulated quadrupole moment Q (Stone, IAEA, INDC(NDS)-0833, 2021). A site's number counts its element's sites in the structure's order.", "The remaining notes are on the crystal's structure and ground state.", "The gap of a halide in r²SCAN is typically 25 to 35% too narrow, by our tests."], "caution": "Some of these results are doubtful; see the notes after them.", "structure": {"cell": {"a": 7.852, "b": 5.59, "c": 10.113, "beta": 109.06}, "sites": [["Cs", "2e", 0.2093, 0.25, 0.0896], ["Cs", "2e", 0.7805, 0.25, 0.5729], ["Ge", "2e", 0.3785, 0.25, 0.7421], ["F", "2e", 0.1794, 0.25, 0.5827], ["F", "2e", 0.8798, 0.25, 0.8674], ["F", "4f", 0.4853, 0.0152, 0.6726]], "relaxed_in": "r²SCAN", "starting_structure": "a calculated one from the Alexandria database"}, "values": {"sites": {"Cs1": {"Vzz_1e21_V_per_m2": 16.7, "asymmetry": 0.04, "Vzz_axis": "at 89° to its shortest bond (to F)", "isotope": "133Cs", "quadrupole_coupling_size_MHz": 1.38, "highest_NQR_line_MHz": 0.296}, "Cs2": {"Vzz_1e21_V_per_m2": 8.87, "asymmetry": 0.85, "Vzz_axis": "along b", "isotope": "133Cs", "quadrupole_coupling_size_MHz": 0.736, "highest_NQR_line_MHz": 0.145}, "Ge": {"Vzz_1e21_V_per_m2": -19.9, "asymmetry": 0.08, "isotope": "73Ge", "quadrupole_coupling_size_MHz": 94.1, "highest_NQR_line_MHz": 15.7}, "F1": {"Vzz_1e21_V_per_m2": 9.98, "asymmetry": 0.14}, "F2": {"Vzz_1e21_V_per_m2": -0.89, "asymmetry": 0.61}, "F3": {"Vzz_1e21_V_per_m2": 10.3, "asymmetry": 0.09}}}, "ground_state": {"method": "r²SCAN", "program": "dft", "energy_above_hull_meV_per_atom": 102, "magnetic_order": "none"}, "notes_on_the_results": {"notes": ["Where the asymmetry is near 1, Vzz's sign and axis say little.", "The remaining notes are on the crystal's structure and ground state.", "The crystal's relaxation moved far from the starting structure."]}, "run_times": {"this_property": ["r²SCAN single point with electric field gradients (14 atoms, 96 k-points): 4 s on 16 vCPUs (AMD EPYC)."]}}